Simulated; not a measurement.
{"formula": "AgMg2InSe4", "space_group": "I-42m", "property": "pair of antisites", "of": {"defect": "In and Mg on each other's sites", "charge": 0}, "method": {"name": "r²SCAN+rVV10 supercell, relaxed in a fixed cell", "program": "dft", "known_error": "It wasn't checked against measurement; in our tests larger cells changed it by up to 0.52 eV, and may change it by more where the two atoms aren't neighbours or leave their sites."}, "notes": ["Two nearby atoms of unlike elements, from among Ag, In and Mg, were exchanged in a supercell of 64 atoms that repeats every 12.1 Å, and all atoms were relaxed in the fixed cell.", "Only the neutral defect was calculated, though in a crystal with a gap a charged one may cost less.", "The remaining notes are on the crystal's structure and ground state.", "r²SCAN+rVV10 puts Cu's and Ag's filled d levels too high, so such a compound's gap is typically 0.6 to 1.1 eV too narrow, and can close."], "structure": {"cell": {"a": 6.051, "c": 11.708}, "sites": [["Ag", "2a", 0, 0, 0], ["Mg", "4d", 0, 0.5, 0.25], ["In", "2b", 0, 0, 0.5], ["Se", "8i", 0.2457, 0.2457, 0.371]], "relaxed_in": "r²SCAN+rVV10", "starting_structure": "a calculated one from the Alexandria database"}, "values": {"energy_to_exchange_two_nearby_atoms_eV": 0.3}, "ground_state": {"method": "r²SCAN+rVV10", "program": "dft", "energy_above_hull_meV_per_atom": 17, "magnetic_order": "none"}, "notes_on_the_results": {"notes": ["The cheapest pair is In–Mg (4.21 Å), whose exchange takes 0.30 eV.", "The mean distance to the atoms that were nearest to each site goes from 2.59 to 2.55 Å with Mg on In's site (4 Se) and from 2.57 to 2.60 Å with In on Mg's site (4 Se).", "The crystal's gap in r²SCAN+rVV10 is 1.69 eV, and the swap leaves no level deep in it, and no free electrons or holes.", "A learned potential (PET-OMat) gave DFT its first guesses, and found no other low minimum by pushing the atoms around this pair, leaving aside any in which it goes back. Also relaxed: Ag–Mg (4.21 Å), 0.05 eV higher; Ag–In (4.28 Å), 1.03 eV higher."]}, "run_times": {"this_property": ["The learned potential PET-OMat, relaxations of a supercell with an antisite pair (64 atoms, 3 defect positions): 31 s on 16 vCPUs (AMD EPYC).", "r²SCAN+rVV10 relaxation in a fixed cell, 4 runs (64 atoms, 9 k-points): from 70 s to 1.9 min (both of those: 5 steps) on 16 vCPUs (Intel Xeon), summing to 5.7 min.", "r²SCAN+rVV10 single point, 8 runs (64 atoms): from 64 s (16 k-points) to 2.1 min (9 k-points, spin-polarised) on 16 vCPUs (Intel Xeon), summing to 13 min.", "r²SCAN+rVV10 single point, 2 runs (8 atoms): 10 s (128 k-points) and 13 s (72 k-points) on 4 vCPUs (Intel Xeon).", "Together these used 5.1 vCPU-hours.", "Its runs, timed or not, include those on the perfect crystal."]}}